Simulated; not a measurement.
{"series": "Rh through openings in monolayer 1T-PtS₂", "what_changes": "the opening", "about": "These values are gathered from the members' own records, and the series may have further members that aren't given here. A pair of members is compared in the methods that have both. The methods disagree on it if two put it in opposite orders, each by more than any stated margin, and it's otherwise too close to tell if one is within that margin. Signs are counted likewise. A percentage is null where the mean size is within the margin. Agreement between methods doesn't show that they're right.", "quantities": [{"quantity": "the barrier for one neutral atom to pass through, from where it lands on the upper face (0 where it falls into the opening; a low one can hide a deep trap, as it leaves out the energy to get away), in eV", "methods_and_checks": ["Plane-wave PAW DFT in our DFT code, on a neutral, free-standing sheet. r²SCAN+rVV10 (in TaS₂ and NbS₂, rev-vdW-DF2) relaxed the minima and paths, which the learned potential PET-MAD-S 1.6 proposed, and the other functionals are single points at its structures. The barriers are unchecked, as we found no measured one for a metal's passage through a known opening. Against related measurements, mostly on supported sheets or bulk crystals, r²SCAN+rVV10 missed two of our marks. Taking a top under the free atom's energy plus 0.3 eV as passable, it gave 4 of 5 reported outcomes (3 of them inferred with DFT's help), but not the only one that was blocked, Au at bilayer silica. For K on graphene it gave a binding 46% (0.46 eV) stronger, and a height just over 7% lower, than those on graphite, against marks of 25% and 7%. It met our marks on 6 bond lengths in graphene's holes (1.2% off on average; 4 are EXAFS fits of N-doped carbon powders) and on adatoms' sites and magnetism (5 of 6 right, but not Co's site). The search can miss a lower path or minimum. A second one, with other random starts and twice the effort, moved 5 of 58 random cases' barriers by over 0.1 eV: one down by 0.4 eV (53%), and four up by 8 to 14%. Another learned potential led DFT to a barrier over 0.1 eV lower in 2 of 27 (by 4 to 5%), and to such a deeper minimum in 1 of 28 (by 7% of its binding). Cells about twice as large moved 10 barriers by 0.05 eV on average (1.5% of their mean, but 45% of the smallest), and their binding energies by up to 7%, though the cases that depend most on the k-mesh weren't among them. In 4 cases VASP, on the same structures, differed by up to 0.02 eV in the barrier (at most 8%) and up to 0.13 eV in the binding energy (29% of that one)."], "members": [{"member": "no defect", "note": "A trap lies on the path, out of which the atom has to climb about 2.3 eV in r²SCAN+rVV10, more than the barrier from above. The finer k-mesh moved r²SCAN+rVV10's barrier from 2.02 to 2.35 eV, so it probably depends on the cell's size too.", "r²SCAN+rVV10": 2.35, "HSE06+rVV10": 2.67, "rev-vdW-DF2": 2.09, "RPBE": 2.34}, {"member": "one S vacancy in the upper face", "r²SCAN+rVV10": 2.74, "HSE06+rVV10": 3.12, "rev-vdW-DF2": 2.38, "RPBE": 2.47}, {"member": "two S vacancies, one in each face and as close as they can be", "r²SCAN+rVV10": 1.9, "HSE06+rVV10": 2.09, "rev-vdW-DF2": 1.7, "RPBE": 1.79}], "agreement": {"margin": 0.1, "all methods": {"on_each_member's_sign": {"agree": 3, "disagree": 0}, "on_each_pair's_order": {"agree": 3, "disagree": 0}}, "HSE06+rVV10 against r²SCAN+rVV10": {"on_each_member's_sign": {"agree": 3, "disagree": 0}, "on_each_pair's_order": {"agree": 3, "disagree": 0}, "mean_difference": 0.297, "mean_absolute_difference_as_percent_of_the_mean_size": 12.7, "mean_absolute_difference_in_changes_between_members_as_percent_of_their_mean_size": 22.6}, "rev-vdW-DF2 against r²SCAN+rVV10": {"on_each_member's_sign": {"agree": 3, "disagree": 0}, "on_each_pair's_order": {"agree": 3, "disagree": 0}, "mean_difference": -0.273, "mean_absolute_difference_as_percent_of_the_mean_size": 11.7, "mean_absolute_difference_in_changes_between_members_as_percent_of_their_mean_size": 19.0}, "RPBE against r²SCAN+rVV10": {"on_each_member's_sign": {"agree": 3, "disagree": 0}, "on_each_pair's_order": {"agree": 3, "disagree": 0}, "mean_difference": -0.13, "mean_absolute_difference_as_percent_of_the_mean_size": 5.6, "mean_absolute_difference_in_changes_between_members_as_percent_of_their_mean_size": 31.0}}}, {"quantity": "the atom's binding energy in the deepest minimum that was found at the opening with the sheet's atoms in their places, from the free atom (positive where it binds), in eV", "methods_and_checks": ["Plane-wave PAW DFT in our DFT code, on a neutral, free-standing sheet. r²SCAN+rVV10 (in TaS₂ and NbS₂, rev-vdW-DF2) relaxed the minima and paths, which the learned potential PET-MAD-S 1.6 proposed, and the other functionals are single points at its structures. The barriers are unchecked, as we found no measured one for a metal's passage through a known opening. Against related measurements, mostly on supported sheets or bulk crystals, r²SCAN+rVV10 missed two of our marks. Taking a top under the free atom's energy plus 0.3 eV as passable, it gave 4 of 5 reported outcomes (3 of them inferred with DFT's help), but not the only one that was blocked, Au at bilayer silica. For K on graphene it gave a binding 46% (0.46 eV) stronger, and a height just over 7% lower, than those on graphite, against marks of 25% and 7%. It met our marks on 6 bond lengths in graphene's holes (1.2% off on average; 4 are EXAFS fits of N-doped carbon powders) and on adatoms' sites and magnetism (5 of 6 right, but not Co's site). The search can miss a lower path or minimum. A second one, with other random starts and twice the effort, moved 5 of 58 random cases' barriers by over 0.1 eV: one down by 0.4 eV (53%), and four up by 8 to 14%. Another learned potential led DFT to a barrier over 0.1 eV lower in 2 of 27 (by 4 to 5%), and to such a deeper minimum in 1 of 28 (by 7% of its binding). Cells about twice as large moved 10 barriers by 0.05 eV on average (1.5% of their mean, but 45% of the smallest), and their binding energies by up to 7%, though the cases that depend most on the k-mesh weren't among them. In 4 cases VASP, on the same structures, differed by up to 0.02 eV in the barrier (at most 8%) and up to 0.13 eV in the binding energy (29% of that one)."], "members": [{"member": "no defect", "note": "In its deepest minimum the guest has taken the site of one Pt, which it has pushed 2.0 Å away. That minimum still counts, as that atom keeps at least half of its bonds. The finer k-mesh moved r²SCAN+rVV10's barrier from 2.02 to 2.35 eV, so it probably depends on the cell's size too.", "r²SCAN+rVV10": 3.07, "HSE06+rVV10": 2.28, "rev-vdW-DF2": 3.58, "RPBE": 2.61}, {"member": "one S vacancy in the upper face", "r²SCAN+rVV10": 4.82, "HSE06+rVV10": 4.56, "rev-vdW-DF2": 4.77, "RPBE": 3.69}, {"member": "two S vacancies, one in each face and as close as they can be", "r²SCAN+rVV10": 4.87, "HSE06+rVV10": 4.62, "rev-vdW-DF2": 4.85, "RPBE": 3.77}], "agreement": {"margin": 0.1, "all methods": {"on_each_member's_sign": {"agree": 3, "disagree": 0}, "on_each_pair's_order": {"agree": 2, "disagree": 0, "too_close_to_tell": 1}}, "HSE06+rVV10 against r²SCAN+rVV10": {"on_each_member's_sign": {"agree": 3, "disagree": 0}, "on_each_pair's_order": {"agree": 2, "disagree": 0, "too_close_to_tell": 1}, "mean_difference": -0.433, "mean_absolute_difference_as_percent_of_the_mean_size": 10.2, "mean_absolute_difference_in_changes_between_members_as_percent_of_their_mean_size": 30.0}, "rev-vdW-DF2 against r²SCAN+rVV10": {"on_each_member's_sign": {"agree": 3, "disagree": 0}, "on_each_pair's_order": {"agree": 2, "disagree": 0, "too_close_to_tell": 1}, "mean_difference": 0.147, "mean_absolute_difference_as_percent_of_the_mean_size": 4.5, "mean_absolute_difference_in_changes_between_members_as_percent_of_their_mean_size": 31.1}, "RPBE against r²SCAN+rVV10": {"on_each_member's_sign": {"agree": 3, "disagree": 0}, "on_each_pair's_order": {"agree": 2, "disagree": 0, "too_close_to_tell": 1}, "mean_difference": -0.897, "mean_absolute_difference_as_percent_of_the_mean_size": 21.1, "mean_absolute_difference_in_changes_between_members_as_percent_of_their_mean_size": 37.2}}}]}